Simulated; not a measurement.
{"formula": "Ba2Au4In3Ge", "space_group": "P-4m2", "property": "orbital make-up of the electronic states", "method": {"name": "r²SCAN, with Löwdin's projections of the states", "program": "our DFT code", "known_error": "In our tests on 61 crystals, our DFT code and VASP agreed within 0.05 eV on a centre and 1 point on a share nine times in ten, but another choice of orbitals often changes a share by 10 to 60% of itself, and typically moves a centre by 0.1 eV, or by 0.3 for an early metal's d and 0.7 for a metal's p."}, "notes": ["Our DFT code projects the states on free atoms' orbitals, made orthogonal by Löwdin's method, and our own script averages over energy, so counts and shares are approximate.", "A shell's centre is the mean energy of the middle 80% of its filled states, over all its element's atoms, and its marks are the means around their 10% and 90% points. Its count includes its share of the bonds, so a formally empty shell has one too.", "Energies are from the Fermi level, and states are counted down to −12 eV, or −17 for Ba 5p, In 5s, In 5p, Ge 4s and Ge 4p. A shell may have gaps between its marks, so its centre is a mean and needn't be a level. Weight in a distant band can pull a mark far out, and the centre too.", "Densities of states are of both spins, and are converged to about 5%, except beside narrow peaks and in dips. Those at the Fermi level are averaged over about 0.1 eV, so beside a steep edge they take in its tail.", "The rest of the states lies in shells that aren't named, such as most elements' outer s, or in no orbital, as between the atoms. Most metals' empty p shells aren't projected on, so their neighbours' counts and shares take in part of that weight.", "The empty d shell of Ba is projected on for the shares, and not for the counts.", "The d shell of Ba is wide enough to take in part of the neighbours' states, so its weight at the Fermi level can be too high.", "These states are calculated without spin–orbit coupling, which would split Au 5d, Ba 5p and In 5p."], "values": {"filled_shells": {"Ba 5p": {"electrons_per_atom": 6.0, "centre_eV": -13.79, "lower_mark_eV": -13.9, "upper_mark_eV": -13.4}, "Au 5d": {"electrons_per_atom": 9.6, "centre_eV": -4.78, "lower_mark_eV": -5.7, "upper_mark_eV": -3.8}, "In 5s": {"electrons_per_atom": 1.5, "centre_eV": -5.47, "lower_mark_eV": -7.8, "upper_mark_eV": -1.4}, "In 5p": {"electrons_per_atom": 2.4, "centre_eV": -2.74, "lower_mark_eV": -7.0, "upper_mark_eV": -0.3}, "Ge 4s": {"electrons_per_atom": 1.7, "centre_eV": -8.13, "lower_mark_eV": -9.7, "upper_mark_eV": -2.8}, "Ge 4p": {"electrons_per_atom": 3.1, "centre_eV": -2.72, "lower_mark_eV": -6.2, "upper_mark_eV": -0.5}}, "states_at_the_fermi_level_per_eV_per_atom": 0.55, "mean_states_per_eV_per_atom_in_ranges_from_the_fermi_level": {"−1.5 to 0 eV": 0.43, "−0.3 to 0 eV": 0.5, "0 to 0.3 eV": 0.53, "0 to 1.5 eV": 0.42}, "shares_at_the_fermi_level_percent": {"In 5p": 44, "Ba 5d": 25, "Ge 4p": 9, "Au 5d": 8, "In 5s": 4, "Ge 4s": 1, "the rest": 9}, "states_at_the_fermi_level_per_eV_per_atom_of_its_element": {"Ba 5d": 0.7, "Au 5d": 0.11, "In 5s": 0.075, "In 5p": 0.8, "Ge 4s": 0.053, "Ge 4p": 0.48}}, "structure": {"cell": {"a": 4.87, "c": 10.801}, "sites": [["Ba", "2g", 0, 0.5, 0.2525], ["Au", "1a", 0, 0, 0], ["Au", "1b", 0.5, 0.5, 0], ["Au", "2g", 0, 0.5, 0.6204], ["In", "1c", 0.5, 0.5, 0.5], ["In", "2g", 0, 0.5, 0.8769], ["Ge", "1d", 0, 0, 0.5]], "relaxed_in": "r²SCAN", "starting_structure": "a calculated one from the Alexandria database"}, "ground_state": {"method": "r²SCAN", "program": "our DFT code", "energy_above_hull_meV_per_atom": 43, "magnetic_order": "none"}, "notes_on_the_results": {"notes": ["Within 1.5 eV of the Fermi level the density of states, per eV and atom and averaged over about 0.1 eV, is highest (0.57) at +0.05 eV. It stays above half of that from −1.88 to +1.13 eV, which reaches beyond those 1.5 eV. Within 1.5 eV of the Fermi level it is lowest (0.24) at the upper end of that range."]}, "run_times": {"this_property": ["Our DFT code, r²SCAN single point with density of states, 2 runs (10 atoms, 196 k-points, 1,176-point k-mesh for the density of states): 33 to 43 s each on 16 vCPUs (AMD EPYC).", "Of these, the runs added for the analysis of the shells (methods run: r²SCAN) used 8.8 vCPU-minutes.", "Of these, the runs added for the analysis of the Fermi level (methods run: r²SCAN) used 11 vCPU-minutes.", "A calculation may also rest on runs that weren't added for it."]}}